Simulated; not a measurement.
{"formula": "HfSnSi2O7", "space_group": "C2", "property": "doping limits", "method": {"name": "r²SCAN supercells of the charged native defects, at one k-point, corrected for their size, and set against HSE06's band edges", "program": "VASP 6.6.1, with our DFT code for the band edges and the permittivity, and pydefect 0.10.1 for the correction", "known_error": "Where two crystals' limits differed by 0.75 eV or more, the one with the lower value had reached the higher measured carrier density in 26 of 26 p-type pairs, mostly against three oxides, and 36 of 47 n-type ones, and in wide gaps the limits can be too hopeful by 0.7 eV or more."}, "notes": ["The limits are from vacancies of Hf, Sn, Si and O; the vacancy of a whole Si₂O₇ ion; interstitial Hf, Sn, Si and O; the antisites O on Hf, O on Si, O on Sn, Hf on O, Hf on Sn, Si on O, Si on Sn, Sn on O, Sn on Hf and Sn on Si. Of the sites of O, only three were calculated. Net charges are in brackets, with any spin. With its electrons paired, each is taken at its usual charges, or, if it has none, at growing charges of both signs, up to one that is too great for it, and beyond 4 only as far as its ions' full charges lead. Unpaired electrons are tried where one of those states has a level for them. A listed state needn't be the defect's stable one anywhere in the gap, and at a high charge may include carriers that the host traps beside it. No molecular ion was calculated as an interstitial. The supercell has 88 atoms, and its images lie 10.6 Å apart. There, at one mean-value k-point, away from Γ, VASP relaxed 164 defect structures with PBEsol, and then, with r²SCAN, each defect's best at each charge that it held. A relaxation stops, often at its first step in the second functional, once it is predicted to gain under 4 meV more in the first or 8 meV in the second, and that gain is counted. One that runs out of steps may have up to 50 meV left. The size correction (after Kumagai and Oba) uses a static permittivity of 11 to 68 by axis.", "A limit is the Fermi level at which the first of these native defects costs nothing, and says nothing of whether a dopant dissolves or is shallow.", "The remaining notes are on the crystal's structure and ground state.", "The gap in r²SCAN is typically 20 to 30% too narrow, by our tests."], "caution": "Some of these results are doubtful; see the notes after them.", "structure": {"cell": {"a": 7.013, "b": 8.667, "c": 4.661, "beta": 100.49}, "sites": [["Hf", "2a", 0, 0, 0], ["Sn", "2a", 0, 0.3931, 0], ["Si", "4c", 0.2111, 0.6812, 0.428], ["O", "2b", 0, 0.6268, 0.5], ["O", "4c", 0.1373, 0.1926, 0.2632], ["O", "4c", 0.1808, 0.8404, 0.2381], ["O", "4c", 0.2081, 0.0447, 0.7575]], "relaxed_in": "r²SCAN", "starting_structure": "a calculated one from the Open Quantum Materials Database"}, "values": {"host_band_gap_eV": 4.16, "p_type_limit_above_valence_band_eV": 1.14, "n_type_limit_below_conduction_band_eV": 2.26, "growth_for_these_limits": "the only one that competing phases leave", "are_only_lower_bounds": true}, "ground_state": {"method": "r²SCAN", "program": "our DFT code", "energy_above_hull_meV_per_atom": 97, "magnetic_order": "none"}, "notes_on_the_results": {"notes": ["Aligned by the mean electrostatic potential, HSE06's valence-band top lies 0.46 eV below r²SCAN's, and its conduction-band bottom 0.28 eV above r²SCAN's, whose gap is 3.42 eV with the supercell's settings. These values leave out spin–orbit coupling, which narrows the ground state's gap by 0.04 eV. HSE06 can make a gap this wide too narrow, and both limits too hopeful. In our tests the limits were up to 0.7 eV too hopeful in main-group oxides and nitrides, and the gaps fell shortest in salts, while those of titanates and a tantalate were about right. The chemical potentials are bounded by the crystal's competing phases, calculated in our DFT code with r²SCAN at 0 K, and by O₂ at 1000 K and 1 bar, with free energies from CODATA and the NIST-JANAF tables. Any lower form of its own formula is ignored. These energies put the crystal 97 meV per atom above its competing phases of other formulas, so it is taken as level with them, which narrows the chemical potentials' range or fixes them. No growth is in equilibrium with so unstable a crystal. Its own atoms' chemical potentials are on average 0.10 eV higher than those that are used, and one element's may be many times that, which could shift a limit either way.", "p-type limit: 1.14 eV, counted from the valence-band top into the gap. With the Fermi level there, Hf on Sn (2+) costs nothing. This is with chemical potentials, counted from the elements at 0 K, of −6.04 eV for Hf, 0.00 eV for Sn, −3.46 eV for Si and −2.80 eV for O, in equilibrium with elemental Sn, solid SiO₂ from the Materials Project, solid SnO₂ from the Materials Project and solid HfSiO₄ from the Materials Project.", "In that growth, with the Fermi level at the valence-band top, the formation energies, in the order in which the donors would pin it, are −2.27 eV for Hf on Sn (2+), −4.21 eV for the Si₂O₇ vacancy (6+), −0.91 eV for the O vacancy (2+), −1.49 eV for Sn on O (4+), −1.27 eV for interstitial Si (4+), −0.31 eV for Si on Sn (2+), −0.51 eV for Si on O (6+), −0.02 eV for interstitial Sn (4+), 0.17 eV for Sn on O (3+, spin 1/2), 0.29 eV for interstitial Hf (4+), 0.84 eV for Hf on O (6+), 1.13 eV for interstitial Sn (3+, spin 1/2), 1.57 eV for Si on O (4+), 2.01 eV for Hf on O (4+), 1.71 eV for interstitial Si (3+, spin 1/2), 2.00 eV for interstitial Hf (3+, spin 1/2), 1.41 eV for Sn on O (2+), 0.86 eV for Hf on Sn (+, spin 1/2), 2.00 eV for interstitial Sn (2+), 3.82 eV for Hf on O (3+, spin 1/2), 3.97 eV for Si on O (3+, spin 1/2), 5.80 eV for O on Si (4+), 1.57 eV for the O vacancy (+, spin 1/2), 4.92 eV for O on Si (3+, spin 1/2), 3.47 eV for O on Sn (2+), 1.91 eV for Si on Sn (+, spin 1/2), 4.81 eV for Si on O (2+), 6.07 eV for Hf on O (2+), 3.52 eV for Sn on O (+, spin 1/2), 4.48 eV for interstitial Sn (+, spin 1/2), 6.53 eV for Si on O (+, spin 1/2) and 9.02 eV for Hf on O (+, spin 1/2). Where a defect costs more at a greater charge, by these energies it never takes that charge with the Fermi level in the gap. For O on Hf (2+), O on Si (2+) and a lower form of Hf on O (2+) there is only a rough estimate from PBEsol, by which each would pin the Fermi level later. Hf on Sn (2+) has 6 O at 2.05 to 2.49 Å, where Sn had 6 O at 2.24 to 2.71 Å (of which 1 O is now 3.07 Å away), and lies 0.3 Å off the site.", "n-type limit: 2.26 eV, counted from the conduction-band bottom into the gap. With the Fermi level there, the Sn vacancy (2−) costs nothing. This is in the same growth.", "In that growth, with the Fermi level at the conduction-band bottom, the formation energies, in the order in which the acceptors would pin it, are −4.52 eV for the Sn vacancy (2−), −6.51 eV for the Si vacancy (4−), −6.33 eV for the Hf vacancy (4−), −6.18 eV for O on Sn (4−), −2.96 eV for Sn on Hf (2−), −2.96 eV for interstitial O (2−), −8.53 eV for O on Si (6−), −4.03 eV for the Hf vacancy (3−, spin 1/2), −6.44 eV for O on Si (5−, spin 1/2), −3.85 eV for the Si vacancy (3−, spin 1/2), −3.64 eV for O on Sn (3−, spin 1/2), −2.02 eV for Sn on Si (2−), −0.93 eV for Sn on Hf (−, spin 1/2), −3.28 eV for O on Si (4−), −1.84 eV for O on Hf (4−), −0.28 eV for interstitial O (−, spin 1/2), −0.57 eV for O on Si (3−, spin 1/2), −0.05 eV for Sn on Si (−, spin 1/2), 0.30 eV for O on Sn (2−), 0.58 eV for O on Hf (3−, spin 1/2), 2.64 eV for Sn on O (4−), 1.87 eV for O on Si (2−), 3.27 eV for Sn on O (3−, spin 1/2), 5.29 eV for Si on O (4−), 2.74 eV for Sn on O (2−), 3.36 eV for O on Hf (2−), 5.82 eV for Si on O (3−, spin 1/2), 4.79 eV for Si on O (2−), 9.06 eV for Hf on O (3−, spin 1/2), 4.59 eV for Sn on O (−, spin 1/2), 4.81 eV for O on Si (−, spin 1/2), 9.93 eV for Hf on O (2−), 5.83 eV for O on Hf (−, spin 1/2), 6.66 eV for Si on O (−, spin 1/2) and 10.75 eV for Hf on O (−, spin 1/2). Where a defect costs more at a greater charge, by these energies it never takes that charge with the Fermi level in the gap. For a lower form of O on Hf (2−), a lower form of O on Hf (4−), O on Hf (6−), a lower form of Hf on O (2−), Hf on O (4−), a lower form of Hf on O (3−, spin 1/2) and a lower form of Sn on O (4−) there is only a rough estimate from PBEsol, by which each would pin the Fermi level later. Around the Sn vacancy (2−), its 6 nearest O (at first 2.24 to 2.71 Å away) move by up to 0.2 Å outwards and 0.1 Å inwards.", "O on Hf (4+), O on Sn (4+), O on Sn (+), O on Sn (3+), Hf on O (5+) and Si on O (5+) are left out, since each doesn't hold that charge here, and takes electrons from the valence band or from distant atoms. Whether a defect holds a charge was tested only in PBEsol or r²SCAN, so a state that is left out might be held with the Fermi level between r²SCAN's band edge and HSE06's. One of the runs for each of O on Hf (4+) and O on Sn (4−) gave no usable energy, so a cheaper form may have been missed.", "A self-trapped hole in the perfect crystal, which isn't counted here, costs nothing with the Fermi level 1.29 eV above the valence-band top, so by this method it pins the Fermi level there first."]}, "run_times": {"this_property": ["Our DFT code, r²SCAN single point (11 atoms, 75 k-points): 14 s on 4 vCPUs (Intel Xeon).", "Our DFT code, HSE06 single point (11 atoms, 36 k-points): 23 s on 16 vCPUs (AMD EPYC).", "Our DFT code, r²SCAN single point with band energies (11 atoms, 196 k-points, bands at 4 k-points): 20 s on 4 vCPUs (Intel Xeon).", "Our DFT code, r²SCAN DFPT Γ-point phonons, permittivity and Born charges with their ground state (11 atoms, 75 k-points, further k-points of its own for the field's response): 23 s on 16 vCPUs (AMD EPYC).", "pydefect, finite-size charge corrections, 230 runs: 2 to 4 s each on 4 vCPUs, summing to 10 min.", "Its runs, timed or not, include those on the perfect crystal, and any on an element, but not those behind its hull of competing phases."]}}